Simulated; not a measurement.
{"formula": "Ca2OsO6", "space_group": "P4_2/mnm", "property": "Bader charges", "method": {"name": "r²SCAN, with Bader's analysis of the density", "program": "our DFT code", "known_error": "In our tests on over 100 crystals, our DFT code's and VASP's mean charges of an element differed by 0.01 e in the median, and by about 0.3 e at most, in perchlorates, where our DFT code's match a calculation with all the electrons."}, "notes": ["A Bader charge is not an oxidation state: in a salt it's usually smaller, and in an alloy it also counts how the atoms share the space.", "Our own script averages the atoms' charges, and gives any maximum of the density on a bond between two like atoms of a non-metal or metalloid to those atoms.", "The values leave out spin–orbit coupling.", "The remaining notes are on the crystal's structure and ground state.", "The gap in r²SCAN is typically 20 to 30% too narrow, by our tests."], "values": {"mean_charges_e": {"Ca": 1.63, "Os": 3.03, "O": -1.05}, "mean_basin_volumes_Å3": {"Ca": 12.0, "Os": 8.8, "O": 15.1}}, "structure": {"cell": {"a": 5, "c": 9.883}, "sites": [["Ca", "4e", 0, 0, 0.3319], ["Os", "2a", 0, 0, 0], ["O", "4f", 0.2605, 0.2605, 0], ["O", "8j", 0.3194, 0.3194, 0.3649]], "relaxed_in": "r²SCAN", "starting_structure": "a calculated one from the Open Quantum Materials Database"}, "ground_state": {"method": "r²SCAN", "program": "our DFT code", "energy_above_hull_meV_per_atom": 0, "magnetic_order": "none"}, "run_times": {"this_property": ["Our DFT code, r²SCAN single point with Bader charges (18 atoms, 192 k-points): 37 s on 4 vCPUs (Intel Xeon)."]}}